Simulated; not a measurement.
{"formula": "AgAuF7", "space_group": "Pnma", "property": "infrared spectrum", "method": {"name": "r²SCAN, from the harmonic vibrations at Γ and the Born charges, with those charges from Berry phases, and with the electronic permittivity in HSE06", "program": "dft", "known_error": "In our tests of r²SCAN on 200 measured infrared and Raman lines of 41 crystals, half of the frequencies were within 1.6% and nine in ten within 7%, soft ones worst, but no intensity was compared with a measurement; none of those tests was on a magnet."}, "notes": ["In our tests HSE06's electronic permittivity was 5% below the measured one in MnO, and 7 to 25% below PBEsol+U's in four oxides.", "By symmetry, the optical modes are 16Ag + 11B1g + 16B2g + 11B3g, seen in Raman spectra alone; 15B1u + 10B2u + 15B3u, seen in infrared spectra alone; and 11Au, seen in neither.", "Only a few kinds of bond are examined in naming a mode's motion, so it may also stretch others.", "The lines are at their harmonic, transverse frequencies, and a negative one is imaginary. Stability away from Γ wasn't calculated. Intensities are areas, averaged over directions and for a mole of the formula as it's written. A relative one has the largest as 100, and is null where symmetry forbids the line. Brackets give the direction of the field that is absorbed. Only the main shares of the kinetic energy are given.", "The values leave out spin–orbit coupling.", "The remaining notes are on the crystal's structure and ground state.", "r²SCAN can choose the wrong magnetic order, or give one to a crystal that really has none."], "caution": "Some of these results are doubtful; see the notes after them.", "structure": {"cell": {"a": 7.697, "b": 7.164, "c": 10.118}, "sites": [["Ag", "4c", 0.136, 0.25, 0.2417], ["Au", "4c", 0.3078, 0.25, 0.556], ["F", "4c", 0.0371, 0.25, 0.0236], ["F", "4c", 0.0845, 0.25, 0.6331], ["F", "4c", 0.3895, 0.25, 0.1892], ["F", "8d", 0.1179, 0.5648, 0.1804], ["F", "8d", 0.2322, 0.0691, 0.4286]], "relaxed_in": "r²SCAN", "starting_structure": "a calculated one from the Materials Project"}, "values": {"infrared_active_lines": 40, "strongest_line_cm-1": 525, "its_intensity_km_per_mol": 686, "total_intensity_km_per_mol": 1749, "highest_polar_longitudinal_frequency_cm-1": 666, "lines": [{"frequency_cm-1": -21, "symmetry": "B3g", "relative_intensity": null, "raman_active": true, "kinetic_energy": "F 93%"}, {"frequency_cm-1": -10, "symmetry": "B1g", "relative_intensity": null, "raman_active": true, "kinetic_energy": "F 86%"}, {"frequency_cm-1": 32, "symmetry": "Ag", "relative_intensity": null, "raman_active": true, "kinetic_energy": "Au 43%, F 30%, Ag 27%"}, {"frequency_cm-1": 34, "symmetry": "Au", "relative_intensity": null, "raman_active": false, "kinetic_energy": "Au 49%, F 48%"}, {"frequency_cm-1": 44, "symmetry": "B1u (∥ c)", "relative_intensity": 0, "raman_active": false, "kinetic_energy": "Au 64%, F 36%"}, {"frequency_cm-1": 44, "symmetry": "B2g", "relative_intensity": null, "raman_active": true, "kinetic_energy": "F 45%, Au 41%"}, {"frequency_cm-1": 45, "symmetry": "Ag", "relative_intensity": null, "raman_active": true, "kinetic_energy": "Ag 43%, F 35%, Au 22%"}, {"frequency_cm-1": 49, "symmetry": "B2g", "relative_intensity": null, "raman_active": true, "kinetic_energy": "Au 64%, F 35%"}, {"frequency_cm-1": 54, "symmetry": "B3g", "relative_intensity": null, "raman_active": true, "kinetic_energy": "Au 47%, F 36%, Ag 17%"}, {"frequency_cm-1": 54, "symmetry": "B3u (∥ a)", "relative_intensity": 0, "raman_active": false, "kinetic_energy": "F 50%, Ag 39%"}, {"frequency_cm-1": 55, "symmetry": "B1g", "relative_intensity": null, "raman_active": true, "kinetic_energy": "Ag 43%, F 42%"}, {"frequency_cm-1": 61, "symmetry": "Ag", "relative_intensity": null, "raman_active": true, "kinetic_energy": "Au 50%, F 37%"}, {"frequency_cm-1": 64, "symmetry": "Au", "relative_intensity": null, "raman_active": false, "kinetic_energy": "F 65%, Ag 29%"}, {"frequency_cm-1": 64, "symmetry": "B1g", "relative_intensity": null, "raman_active": true, "kinetic_energy": "F 51%, Au 41%"}, {"frequency_cm-1": 68, "symmetry": "B1u (∥ c)", "relative_intensity": 0, "raman_active": false, "kinetic_energy": "F 91%"}, {"frequency_cm-1": 68, "symmetry": "B3u (∥ a)", "relative_intensity": 0, "raman_active": false, "kinetic_energy": "F 44%, Au 29%, Ag 27%"}, {"frequency_cm-1": 71, "symmetry": "B2u (∥ b)", "relative_intensity": 0, "raman_active": false, "kinetic_energy": "F 90%"}, {"frequency_cm-1": 77, "symmetry": "B2g", "relative_intensity": null, "raman_active": true, "kinetic_energy": "F 76%, Ag 23%"}, {"frequency_cm-1": 89, "symmetry": "Au", "relative_intensity": null, "raman_active": false, "kinetic_energy": "F 84%"}, {"frequency_cm-1": 95, "symmetry": "Ag", "relative_intensity": null, "raman_active": true, "kinetic_energy": "F 73%"}, {"frequency_cm-1": 96, "symmetry": "B3u (∥ a)", "relative_intensity": 0, "raman_active": false, "kinetic_energy": "F 51%, Au 44%"}, {"frequency_cm-1": 99, "symmetry": "B3g", "relative_intensity": null, "raman_active": true, "kinetic_energy": "F 99%"}, {"frequency_cm-1": 104, "symmetry": "Au", "relative_intensity": null, "raman_active": false, "kinetic_energy": "F 83%"}, {"frequency_cm-1": 111, "symmetry": "B1u (∥ c)", "relative_intensity": 1, "raman_active": false, "kinetic_energy": "F 49%, Ag 36%"}, {"frequency_cm-1": 111, "symmetry": "B3g", "relative_intensity": null, "raman_active": true, "kinetic_energy": "F 74%, Ag 25%"}, {"frequency_cm-1": 113, "symmetry": "B2u (∥ b)", "relative_intensity": 0, "raman_active": false, "kinetic_energy": "F 80%"}, {"frequency_cm-1": 113, "symmetry": "B2g", "relative_intensity": null, "raman_active": true, "kinetic_energy": "F 51%, Ag 28%, Au 21%"}, {"frequency_cm-1": 118, "symmetry": "B2u (∥ b)", "relative_intensity": 1, "raman_active": false, "kinetic_energy": "F 62%, Ag 27%"}, {"frequency_cm-1": 130, "symmetry": "Ag", "relative_intensity": null, "raman_active": true, "kinetic_energy": "Ag 81%, F 18%"}, {"frequency_cm-1": 133, "symmetry": "B3u (∥ a)", "relative_intensity": 1, "raman_active": false, "kinetic_energy": "Ag 84%, F 16%"}, {"frequency_cm-1": 135, "symmetry": "B3g", "relative_intensity": null, "raman_active": true, "kinetic_energy": "Ag 51%, F 34%"}, {"frequency_cm-1": 156, "symmetry": "Au", "relative_intensity": null, "raman_active": false, "kinetic_energy": "F 62%, Ag 37%"}, {"frequency_cm-1": 159, "symmetry": "B1g", "relative_intensity": null, "raman_active": true, "kinetic_energy": "F 85%"}, {"frequency_cm-1": 165, "symmetry": "B1u (∥ c)", "relative_intensity": 7, "raman_active": false, "kinetic_energy": "Ag 65%, F 33%"}, {"frequency_cm-1": 167, "symmetry": "B2g", "relative_intensity": null, "raman_active": true, "kinetic_energy": "Ag 64%, F 34%"}, {"frequency_cm-1": 174, "symmetry": "B2u (∥ b)", "relative_intensity": 0, "raman_active": false, "kinetic_energy": "F 91%"}, {"frequency_cm-1": 184, "symmetry": "B1g", "relative_intensity": null, "raman_active": true, "kinetic_energy": "F 68%, Ag 31%"}, {"frequency_cm-1": 184, "symmetry": "Au", "relative_intensity": null, "raman_active": false, "kinetic_energy": "F 93%"}, {"frequency_cm-1": 185, "symmetry": "Ag", "relative_intensity": null, "raman_active": true, "kinetic_energy": "F 99%"}, {"frequency_cm-1": 186, "symmetry": "B2u (∥ b)", "relative_intensity": 3, "raman_active": false, "kinetic_energy": "F 84%, Ag 16%"}, {"frequency_cm-1": 187, "symmetry": "B3u (∥ a)", "relative_intensity": 0, "raman_active": false, "kinetic_energy": "F 100%"}, {"frequency_cm-1": 199, "symmetry": "B1g", "relative_intensity": null, "raman_active": true, "kinetic_energy": "F 99%"}, {"frequency_cm-1": 204, "symmetry": "B3g", "relative_intensity": null, "raman_active": true, "kinetic_energy": "F 99%"}, {"frequency_cm-1": 208, "symmetry": "B2g", "relative_intensity": null, "raman_active": true, "kinetic_energy": "F 93%"}, {"frequency_cm-1": 209, "symmetry": "Ag", "relative_intensity": null, "raman_active": true, "kinetic_energy": "F 97%"}, {"frequency_cm-1": 212, "symmetry": "B1u (∥ c)", "relative_intensity": 0, "raman_active": false, "kinetic_energy": "F 98%"}, {"frequency_cm-1": 212, "symmetry": "B3u (∥ a)", "relative_intensity": 0, "raman_active": false, "kinetic_energy": "F 98%"}, {"frequency_cm-1": 222, "symmetry": "B3g", "relative_intensity": null, "raman_active": true, "kinetic_energy": "F 98%"}, {"frequency_cm-1": 223, "symmetry": "B1g", "relative_intensity": null, "raman_active": true, "kinetic_energy": "F 99%"}, {"frequency_cm-1": 227, "symmetry": "B1g", "relative_intensity": null, "raman_active": true, "kinetic_energy": "F 99%"}, {"frequency_cm-1": 227, "symmetry": "B2u (∥ b)", "relative_intensity": 0, "raman_active": false, "kinetic_energy": "F 99%"}, {"frequency_cm-1": 228, "symmetry": "B3g", "relative_intensity": null, "raman_active": true, "kinetic_energy": "F 95%"}, {"frequency_cm-1": 229, "symmetry": "Au", "relative_intensity": null, "raman_active": false, "kinetic_energy": "F 98%"}, {"frequency_cm-1": 231, "symmetry": "Ag", "relative_intensity": null, "raman_active": true, "kinetic_energy": "F 99%"}, {"frequency_cm-1": 235, "symmetry": "B1u (∥ c)", "relative_intensity": 2, "raman_active": false, "kinetic_energy": "F 92%"}, {"frequency_cm-1": 237, "symmetry": "B3u (∥ a)", "relative_intensity": 0, "raman_active": false, "kinetic_energy": "F 97%"}, {"frequency_cm-1": 238, "symmetry": "B2g", "relative_intensity": null, "raman_active": true, "kinetic_energy": "F 95%"}, {"frequency_cm-1": 240, "symmetry": "Au", "relative_intensity": null, "raman_active": false, "kinetic_energy": "F 98%"}, {"frequency_cm-1": 244, "symmetry": "B2u (∥ b)", "relative_intensity": 0, "raman_active": false, "kinetic_energy": "F 91%"}, {"frequency_cm-1": 256, "symmetry": "B2u (∥ b)", "relative_intensity": 0, "raman_active": false, "kinetic_energy": "F 92%"}, {"frequency_cm-1": 258, "symmetry": "B2g", "relative_intensity": null, "raman_active": true, "kinetic_energy": "F 96%"}, {"frequency_cm-1": 259, "symmetry": "B1u (∥ c)", "relative_intensity": 0, "raman_active": false, "kinetic_energy": "F 88%"}, {"frequency_cm-1": 260, "symmetry": "Au", "relative_intensity": null, "raman_active": false, "kinetic_energy": "F 85%, Au 15%"}, {"frequency_cm-1": 261, "symmetry": "B3u (∥ a)", "relative_intensity": 1, "raman_active": false, "kinetic_energy": "F 87%"}, {"frequency_cm-1": 263, "symmetry": "B1u (∥ c)", "relative_intensity": 0, "raman_active": false, "kinetic_energy": "F 92%"}, {"frequency_cm-1": 263, "symmetry": "Ag", "relative_intensity": null, "raman_active": true, "kinetic_energy": "F 90%"}, {"frequency_cm-1": 265, "symmetry": "B2g", "relative_intensity": null, "raman_active": true, "kinetic_energy": "F 85%, Au 15%"}, {"frequency_cm-1": 270, "symmetry": "B3g", "relative_intensity": null, "raman_active": true, "kinetic_energy": "F 90%"}, {"frequency_cm-1": 271, "symmetry": "Ag", "relative_intensity": null, "raman_active": true, "kinetic_energy": "F 87%"}, {"frequency_cm-1": 271, "symmetry": "B1g", "relative_intensity": null, "raman_active": true, "kinetic_energy": "F 86%"}, {"frequency_cm-1": 273, "symmetry": "B3u (∥ a)", "relative_intensity": 0, "raman_active": false, "kinetic_energy": "F 88%"}, {"frequency_cm-1": 296, "symmetry": "B1u (∥ c)", "relative_intensity": 6, "raman_active": false, "kinetic_energy": "F 73%, Ag 17%"}, {"frequency_cm-1": 301, "symmetry": "B3u (∥ a)", "relative_intensity": 0, "raman_active": false, "kinetic_energy": "F 91%"}, {"frequency_cm-1": 302, "symmetry": "B2g", "relative_intensity": null, "raman_active": true, "kinetic_energy": "F 68%, Ag 24%"}, {"frequency_cm-1": 304, "symmetry": "Ag", "relative_intensity": null, "raman_active": true, "kinetic_energy": "F 87%"}, {"frequency_cm-1": 309, "symmetry": "B1u (∥ c)", "relative_intensity": 0, "raman_active": false, "kinetic_energy": "F 53%, Ag 45%"}, {"frequency_cm-1": 312, "symmetry": "B2g", "relative_intensity": null, "raman_active": true, "kinetic_energy": "F 58%, Ag 38%"}, {"frequency_cm-1": 437, "symmetry": "B2g", "relative_intensity": null, "raman_active": true, "kinetic_energy": "F 100%"}, {"frequency_cm-1": 438, "symmetry": "B1u (∥ c)", "relative_intensity": 0, "raman_active": false, "kinetic_energy": "F 100%"}, {"frequency_cm-1": 525, "symmetry": "Ag", "relative_intensity": null, "raman_active": true, "kinetic_energy": "F 85%, Ag 15%"}, {"frequency_cm-1": 525, "symmetry": "B3u (∥ a)", "relative_intensity": 100, "raman_active": false, "kinetic_energy": "F 85%, Ag 15%"}, {"frequency_cm-1": 553, "symmetry": "B2g", "relative_intensity": null, "raman_active": true, "kinetic_energy": "F 96%", "motion": "stretches Au–F"}, {"frequency_cm-1": 554, "symmetry": "Ag", "relative_intensity": null, "raman_active": true, "kinetic_energy": "F 95%", "motion": "stretches Au–F"}, {"frequency_cm-1": 557, "symmetry": "B1u (∥ c)", "relative_intensity": 2, "raman_active": false, "kinetic_energy": "F 96%", "motion": "stretches Au–F"}, {"frequency_cm-1": 559, "symmetry": "B3u (∥ a)", "relative_intensity": 9, "raman_active": false, "kinetic_energy": "F 96%", "motion": "stretches Au–F"}, {"frequency_cm-1": 563, "symmetry": "B3u (∥ a)", "relative_intensity": 2, "raman_active": false, "kinetic_energy": "F 99%", "motion": "stretches Au–F"}, {"frequency_cm-1": 563, "symmetry": "B2g", "relative_intensity": null, "raman_active": true, "kinetic_energy": "F 99%", "motion": "stretches Au–F"}, {"frequency_cm-1": 564, "symmetry": "Au", "relative_intensity": null, "raman_active": false, "kinetic_energy": "F 100%", "motion": "stretches Au–F"}, {"frequency_cm-1": 564, "symmetry": "B1g", "relative_intensity": null, "raman_active": true, "kinetic_energy": "F 100%", "motion": "stretches Au–F"}, {"frequency_cm-1": 568, "symmetry": "B1u (∥ c)", "relative_intensity": 0, "raman_active": false, "kinetic_energy": "F 100%", "motion": "stretches Au–F"}, {"frequency_cm-1": 569, "symmetry": "Ag", "relative_intensity": null, "raman_active": true, "kinetic_energy": "F 100%", "motion": "stretches Au–F"}, {"frequency_cm-1": 574, "symmetry": "B3g", "relative_intensity": null, "raman_active": true, "kinetic_energy": "F 100%", "motion": "stretches Au–F"}, {"frequency_cm-1": 575, "symmetry": "B2u (∥ b)", "relative_intensity": 0, "raman_active": false, "kinetic_energy": "F 100%", "motion": "stretches Au–F"}, {"frequency_cm-1": 595, "symmetry": "B2u (∥ b)", "relative_intensity": 44, "raman_active": false, "kinetic_energy": "F 82%, Au 18%", "motion": "stretches Au–F"}, {"frequency_cm-1": 599, "symmetry": "B3g", "relative_intensity": null, "raman_active": true, "kinetic_energy": "F 82%, Au 18%", "motion": "stretches Au–F"}, {"frequency_cm-1": 604, "symmetry": "Ag", "relative_intensity": null, "raman_active": true, "kinetic_energy": "F 82%, Au 18%", "motion": "stretches Au–F"}, {"frequency_cm-1": 605, "symmetry": "B1u (∥ c)", "relative_intensity": 44, "raman_active": false, "kinetic_energy": "F 82%, Au 18%", "motion": "stretches Au–F"}, {"frequency_cm-1": 616, "symmetry": "Au", "relative_intensity": null, "raman_active": false, "kinetic_energy": "F 83%, Au 17%", "motion": "stretches Au–F"}, {"frequency_cm-1": 620, "symmetry": "B2g", "relative_intensity": null, "raman_active": true, "kinetic_energy": "F 83%, Au 17%", "motion": "stretches Au–F"}, {"frequency_cm-1": 622, "symmetry": "B1g", "relative_intensity": null, "raman_active": true, "kinetic_energy": "F 83%, Au 17%", "motion": "stretches Au–F"}, {"frequency_cm-1": 628, "symmetry": "B3u (∥ a)", "relative_intensity": 17, "raman_active": false, "kinetic_energy": "F 84%, Au 16%", "motion": "stretches Au–F"}, {"frequency_cm-1": 646, "symmetry": "B1u (∥ c)", "relative_intensity": 6, "raman_active": false, "kinetic_energy": "F 87%", "motion": "stretches Au–F"}, {"frequency_cm-1": 647, "symmetry": "Ag", "relative_intensity": null, "raman_active": true, "kinetic_energy": "F 86%", "motion": "stretches Au–F"}, {"frequency_cm-1": 650, "symmetry": "B2g", "relative_intensity": null, "raman_active": true, "kinetic_energy": "F 86%", "motion": "stretches Au–F"}, {"frequency_cm-1": 655, "symmetry": "B3u (∥ a)", "relative_intensity": 7, "raman_active": false, "kinetic_energy": "F 85%, Au 15%", "motion": "stretches Au–F"}]}, "ground_state": {"method": "r²SCAN", "program": "dft", "energy_above_hull_meV_per_atom": 0, "magnetic_order": "antiferromagnetic"}, "notes_on_the_results": {"notes": ["The Born charges, as means over directions and each element's atoms, are 2.59 for Ag, 3.00 for Au and −0.80 for F. A line's dipole needn't follow from the mean Born charges, since their principal values run from 1.42 to 4.04 for Ag and from −3.16 to −0.20 for F.", "The lowest vibration at Γ, at 21i cm⁻¹, is too near zero to tell whether the crystal would distort.", "The remaining notes are on the crystal's structure and ground state.", "Without a U, the gap in r²SCAN of a compound with moments on an open d shell can be several times too narrow."]}, "run_times": {"this_property": ["r²SCAN finite-difference Γ-point phonons with their ground state (36 atoms, 54 k-points, spin-polarised): 36 min on 16 vCPUs (AMD EPYC).", "r²SCAN single point with Berry-phase polarisation, 33 runs (36 atoms, 120 k-points, spin-polarised): 54 s to 3.7 min each on 16 vCPUs, summing to 62 min.", "HSE06 single point (36 atoms, 3×3×3 k-mesh, spin-polarised): 2.0 min on 16 vCPUs (AMD EPYC).", "HSE06 DFPT permittivity and Born charges with their ground state (36 atoms, 3×3×3 k-mesh, further k-points of its own for the field's response, spin-polarised): 35 min on 32 vCPUs (AMD EPYC).", "Together these used 45 vCPU-hours."]}}